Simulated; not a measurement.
{"formula": "NdMgNi4", "space_group": "F-43m", "property": "magnetic ground state among collinear orders", "method": {"name": "r²SCAN", "program": "our DFT code", "known_error": "On metals of V to Ni other than oxides and halides in our tests, it told rightly whether a magnet has a net moment or is an antiferromagnet in 82 of 96, made strong magnets' net moments 14% too large on average, and gave moments to 13 of 22 that have no magnetic order. Its competing phases and elements may have used one too. Put on one zero, their energies agreed within 0.13 meV per atom in nine of ten, but about one magnetic run in fifty ended in another state."}, "notes": ["The moments are spins alone, and a site's is that within a sphere whose radius is about 0.4 of its atom's shortest bond.", "Moments that are too large can reverse the polarisation's sign, as they do in iron.", "Nd is calculated as trivalent, with its 4f electrons held in the core, so their moment and levels are left out. Its PAW file is pslibrary's, regenerated with an added f projector that was set by agreement with VASP.", "In our tests r²SCAN made most magnetic metals' net moments too large, a few by over half. A weak moment can be several times too large, and even a large one may not be real."], "caution": "Some of these results are doubtful; see the notes after them.", "structure": {"cell": {"a": 7.031}, "sites": [["Nd", "4a", 0, 0, 0], ["Mg", "4c", 0.25, 0.25, 0.25], ["Ni", "16e", 0.6232, 0.6232, 0.6232]], "relaxed_in": "r²SCAN", "starting_structure": "a calculated one from the Materials Project"}, "values": {"magnetic_order_without_4f_moments": "ferromagnetic", "kind_of_order_is_decided_in_this_method": false, "net_moment_without_4f_moments_μB_per_formula_unit": 0.65, "magnetisation_without_4f_moments_T": 0.087, "site_moments_without_4f_moments_μB": {"Nd": -0.04, "Ni": 0.22}, "spin_polarisation_at_fermi_level_percent_without_4f_moments": -49, "list_of_orders": [{"order": "parallel spins", "energy_meV_per_magnetic_atom": 0}, {"order": "no moments", "energy_meV_per_magnetic_atom": 5.8}]}, "ground_state": {"method": "r²SCAN", "program": "our DFT code", "energy_above_hull_meV_per_atom": 0}, "notes_on_the_results": {"notes": ["By their coarse meshes of k-points, the list's energies can be several meV off.", "The polarisation is averaged over about 0.1 eV, and is negative since it favours the minority spin.", "The magnetic order is undecided, since the lowest states are too close to rank with confidence. One of them has no moments, and the values are for another. DFT often gives a metal weak moments, outside its 4f shells, that the real one lacks, so this one's may not be real.", "This is the lowest state found from seven collinear starts. The list's distances and energies, per Ni, are from rougher runs with fewer k-points, on the structure relaxed from parallel spins. With the full k-points, and relaxed only where that promised a gain, the best other state lies 2.3 meV per Ni higher."]}}